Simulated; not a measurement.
{"formula": "BaAu4Zn2", "space_group": "I4/mmm", "property": "electric field gradients and quadrupole couplings", "method": {"name": "r²SCAN", "program": "dft", "known_error": "These runs use's own PAW data, which differ from the ground state's."}, "notes": ["The gradients are for atoms at rest. Vzz is the tensor's principal value of largest size. A coupling is the size of eQVzz/h, for the isotope's tabulated quadrupole moment Q (Stone, IAEA, INDC(NDS)-0833, 2021).", "Spin–orbit coupling is left out, which can move the gradients at and beside Au. In our tests it moved some heavy elements' by next to nothing, and Bi's in Bi₂Se₃ by over half."], "caution": "Some of these results are doubtful; see the notes after them.", "values": {"sites": {"Ba": {"Vzz_1e21_V_per_m2": -3.49, "asymmetry": 0.0, "isotope": "137Ba", "quadrupole_coupling_size_MHz": 19.9, "highest_NQR_line_MHz": 9.96}, "Au": {"Vzz_1e21_V_per_m2": 15.6, "asymmetry": 0.43, "Vzz_axis": "at right angles to c (towards a neighbouring Ba)", "isotope": "197Au", "quadrupole_coupling_size_MHz": 207, "highest_NQR_line_MHz": 106}, "Zn": {"Vzz_1e21_V_per_m2": -0.36, "asymmetry": 0.0, "isotope": "67Zn", "quadrupole_coupling_size_MHz": 1.05, "highest_NQR_line_MHz": 0.315}}}, "structure": {"cell": {"a": 7.182, "c": 5.452}, "sites": [["Ba", "2a", 0, 0, 0], ["Au", "8h", 0.3038, 0.3038, 0], ["Zn", "4d", 0, 0.5, 0.25]], "relaxed_in": "r²SCAN", "starting_structure": "a guess, made by putting other elements into a known structure and scaling its cell"}, "ground_state": {"method": "r²SCAN", "program": "dft", "energy_above_hull_meV_per_atom": 106, "magnetic_order": "none"}, "notes_on_the_results": {"notes": ["By Löwdin's projections in the DFT code, Au's d orbitals hold 9.75 electrons, and dxy + dx²−y² − (dxz + dyz)/2 − dz² is +0.01, with z along the axis of Vzz. These counts move charge from anions to cations, so they compare only between sites with like neighbours, and to about 0.03 electron. A positive imbalance makes Vzz more positive, but uneven p orbitals, which aren't counted, often outweigh it.", "The gradient at Au is less sure than the known error says. Those of linear gold(I) were 11 to 38% too small, and those of square-planar gold(III) up to 1.9 mm/s off, most of all where the measured one is near zero.", "At Ba and Zn, a coarser mesh of k-points may change the gradient by up to a quarter, or by 0.04 × 10²¹ V/m² where it is small."]}, "run_times": {"this_property": ["r²SCAN single point with electric field gradients (7 atoms, 2,916 k-points): 63 s on 4 vCPUs (Intel Xeon).", "r²SCAN single point with electric field gradients on a coarser k-mesh as a check (7 atoms, 1,372 k-points): 24 s on 4 vCPUs (Intel Xeon).", "r²SCAN single point (7 atoms, 9×9×9 k-mesh): 21 s on 4 vCPUs (AMD EPYC).", "Together these used 7.2 vCPU-minutes."]}}